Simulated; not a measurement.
{"formula": "C18H12N6NiS4", "space_group": "P-1", "property": "orbital make-up of the electronic states", "method": {"name": "r²SCAN+rVV10, with Löwdin's projections of the states", "program": "our DFT code", "known_error": "In our tests on 61 crystals, our DFT code and VASP agreed within 0.05 eV on a centre and 1 point on a share nine times in ten, but another choice of orbitals often changes a share by 10 to 60% of itself, and typically moves a centre by 0.1 eV, or by 0.3 for an early metal's d and 0.7 for a metal's p."}, "notes": ["Our DFT code projects the states on free atoms' orbitals, made orthogonal by Löwdin's method, and our own script averages over energy, so counts and shares are approximate.", "A shell's centre is the mean energy of the middle 80% of its filled states, over all its element's atoms, and its marks are the means around their 10% and 90% points. Its count includes its share of the bonds, so a formally empty shell has one too.", "Energies are from the valence-band top, and states are counted down to −12 eV. A shell may have gaps between its marks, so its centre is a mean and needn't be a level. Weight in a distant band can pull a mark far out, and the centre too.", "The shares of the highest filled and the lowest empty state are means over any states that are degenerate with them. Those within 0.3 eV can differ, since a flatter band nearby can outweigh that state.", "The rest of the states lies in shells that aren't named, such as most elements' outer s, or in no orbital, as between the atoms. Most metals' empty p shells aren't projected on, so their neighbours' counts and shares take in part of that weight."], "caution": "Some of these results are doubtful; see the notes after them.", "values": {"filled_shells": {"Ni 3d": {"electrons_per_atom": 8.7, "centre_eV": -1.91, "lower_mark_eV": -4.3, "upper_mark_eV": -0.6}, "C 2p": {"electrons_per_atom": 2.4, "centre_eV": -6.32, "lower_mark_eV": -10.0, "upper_mark_eV": -3.3}, "N 2p": {"electrons_per_atom": 3.3, "centre_eV": -5.48, "lower_mark_eV": -9.1, "upper_mark_eV": -3.6}, "H 1s": {"electrons_per_atom": 0.6, "centre_eV": -7.62, "lower_mark_eV": -10.6, "upper_mark_eV": -5.4}, "S 3p": {"electrons_per_atom": 4.3, "centre_eV": -3.57, "lower_mark_eV": -7.0, "upper_mark_eV": -1.2}}, "shares_within_0.3_eV_of_the_valence_band_top_percent": {"S 3p": 49, "Ni 3d": 35, "C 2p": 10, "N 2p": 5, "the rest": 2}, "shares_within_0.3_eV_of_the_conduction_band_bottom_percent": {"C 2p": 45, "N 2p": 18, "S 3p": 18, "Ni 3d": 13, "the rest": 5}, "shares_of_the_highest_filled_state_percent": {"S 3p": 50, "Ni 3d": 36, "C 2p": 8, "N 2p": 5, "the rest": 1}, "shares_of_the_lowest_empty_state_percent": {"C 2p": 65, "N 2p": 24, "S 3p": 7, "the rest": 4}}, "structure": {"cell": {"a": 7.321, "b": 8.87, "c": 9.236, "alpha": 115.4, "beta": 94.58, "gamma": 108.25}, "sites": [["Ni", "1a", 0, 0, 0], ["C", "2i", 0.1475, 0.4809, 0.2717], ["C", "2i", 0.1877, 0.7797, 0.4571], ["C", "2i", 0.2178, 0.4582, 0.4008], ["C", "2i", 0.2594, 0.763, 0.5897], ["C", "2i", 0.2611, 0.191, 0.8368], ["C", "2i", 0.2746, 0.6007, 0.561], ["C", "2i", 0.3173, 0.2546, 0.725], ["C", "2i", 0.3978, 0.2066, 0.9592], ["C", "2i", 0.398, 0.6958, 0.0113], ["N", "2i", 0.1343, 0.6391, 0.3037], ["N", "2i", 0.2304, 0.6106, 0.985], ["N", "2i", 0.3568, 0.299, 0.6262], ["H", "2i", 0.0824, 0.6525, 0.2055], ["H", "2i", 0.0993, 0.3777, 0.1429], ["H", "2i", 0.1702, 0.8999, 0.4663], ["H", "2i", 0.2289, 0.3312, 0.376], ["H", "2i", 0.3022, 0.875, 0.7138], ["H", "2i", 0.3314, 0.5841, 0.6627], ["S", "2i", 0.0098, 0.0779, 0.8088], ["S", "2i", 0.3191, 0.1047, 0.0785]], "relaxed_in": "r²SCAN+rVV10", "starting_structure": "a measured one from the Crystallography Open Database"}, "ground_state": {"method": "r²SCAN+rVV10", "program": "our DFT code", "energy_above_hull_meV_per_atom": 286, "magnetic_order": "none"}, "notes_on_the_results": {"notes": ["What a shell has below the lowest energy that is counted, as in the 2s bands of N, O and F, is left out, so its count can be short. That limit may run through a band here, so the marks and centres of C 2p and H 1s may depend on it.", "The remaining notes are on the crystal's structure and ground state.", "In our tests on crystals of molecules, so narrow a gap in r²SCAN+rVV10 was typically 40 to 50% narrower than HSE06's."]}, "run_times": {"this_property": ["Our DFT code, r²SCAN+rVV10 single point with density of states (41 atoms, 48 k-points, 504-point k-mesh for the density of states): 2.1 min on 16 vCPUs (AMD EPYC)."]}}